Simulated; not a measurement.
{"formula": "MgF2", "space_group": "P4_2/mnm", "property": "band gap under pressure", "method": {"name": "r²SCAN, from cells of slightly less and more volume with the shape and atoms relaxed, at 0 K", "program": "dft", "known_error": "In our tests of r²SCAN on nine mostly stiff crystals without moments, the gap's dE/d ln V was on average 1.0 eV from the measured one and its dE/dP 7 meV per GPa, though a soft crystal's error per GPa can be many times that."}, "notes": ["The remaining notes are on the crystal's structure and ground state.", "The gap of a halide in r²SCAN is typically 25 to 35% too narrow, by our tests."], "structure": {"cell": {"a": 4.622, "c": 3.046}, "sites": [["Mg", "2a", 0, 0, 0], ["F", "4f", 0.303, 0.303, 0]], "relaxed_in": "r²SCAN", "starting_structure": "a calculated one from the Materials Project"}, "values": {"gap_slope_with_pressure_meV_per_GPa": 66.3, "gap_slope_with_log_volume_eV": -6.94, "least_direct_gap_slope_with_log_volume_eV": -6.94, "hydrostatic_bulk_modulus_GPa": 105}, "measured": ["The measured bulk modulus is 101.9 GPa, at 298 K, by ultrasonic pulse superposition, on a single crystal (Jones, thesis, 1976).", "Crystals usually soften as they warm, so a modulus that is measured at room temperature tends to lie below the true one at 0 K.", "Measured: bulk modulus 101.6 GPa (rutile, isothermal, ultrasonic).", "Measured: bulk modulus 97.1 GPa (rutile, single crystal, 298 K, isothermal, pressure derivative fixed at 5.1, high-pressure X-ray diffraction).", "Measured: bulk modulus 101.9 GPa (adiabatic)."], "ground_state": {"method": "r²SCAN", "program": "dft", "energy_above_hull_meV_per_atom": 0, "band_gap_eV": 8.07, "magnetic_order": "none"}, "notes_on_the_results": {"notes": ["With 2% less and more volume (steps of 0.02 in ln V), and the shape and atoms relaxed, the pressure changes by +2.19 and −2.00 GPa, which is a bulk modulus of 105 GPa. Each 1% of volume changes a by 0.36% and c by 0.27%.", "The r²SCAN gap changes by +140 meV when squeezed and by −137 meV when stretched, so dE/d ln V is −6.94 eV and dE/dP is 66.3 meV per GPa.", "The gap stays direct, so the least direct gap has nearly the same slope.", "The remaining notes are on the crystal's structure and ground state.", "The crystal's relaxation began in space group Pnnm with 6 atoms in the primitive cell, and ended within 0.03 Å of the higher symmetry of space group P4_2/mnm."]}, "run_times": {"this_property": ["r²SCAN relaxation in a fixed cell, 5 runs (6 atoms, 588 k-points): from 6 s (1 step) to 9 s (3 steps) on 4 vCPUs (AMD EPYC), summing to 37 s.", "r²SCAN single point with band energies, 3 runs (6 atoms, bands at 60 k-points): from 4 s (144 k-points) to 5 s (128 k-points) on 4 vCPUs (AMD EPYC), summing to 14 s.", "Together these used 3.4 vCPU-minutes."]}}